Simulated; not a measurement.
{"formula": "TmIn3", "space_group": "Pm-3m", "property": "orbital make-up of the electronic states", "method": {"name": "r²SCAN, with Löwdin's projections of the states", "program": "our DFT code", "known_error": "In our tests on 61 crystals, our DFT code and VASP agreed within 0.05 eV on a centre and 1 point on a share nine times in ten, but another choice of orbitals often changes a share by 10 to 60% of itself, and typically moves a centre by 0.1 eV, or by 0.3 for an early metal's d and 0.7 for a metal's p."}, "notes": ["Our DFT code projects the states on free atoms' orbitals, made orthogonal by Löwdin's method, and our own script averages over energy, so counts and shares are approximate.", "A shell's centre is the mean energy of the middle 80% of its filled states, over all its element's atoms, and its marks are the means around their 10% and 90% points. Its count includes its share of the bonds, so a formally empty shell has one too.", "Energies are from the Fermi level, and states are counted down to −17 eV. A shell may have gaps between its marks, so its centre is a mean and needn't be a level. Weight in a distant band can pull a mark far out, and the centre too.", "Densities of states are of both spins, and are converged to about 5%, except beside narrow peaks and in dips. Those at the Fermi level are averaged over about 0.1 eV, so beside a steep edge they take in its tail.", "The rest of the states lies in shells that aren't named, such as most elements' outer s, or in no orbital, as between the atoms. Most metals' empty p shells aren't projected on, so their neighbours' counts and shares take in part of that weight.", "The d shell of Tm is wide enough to take in part of the neighbours' states, so its weight in the filled states and at the Fermi level can be too high.", "These states are calculated without spin–orbit coupling, which would split In 5p.", "The remaining notes are on the crystal's structure and ground state.", "Tm is calculated as trivalent, with its 4f electrons held in the core, so their moment and levels are left out. Its PAW file is pslibrary's, regenerated with an added f projector that was set by agreement with VASP."], "values": {"filled_shells": {"Tm 5d": {"electrons_per_atom": 2.4, "centre_eV": -2.32, "lower_mark_eV": -6.1, "upper_mark_eV": -0.4}, "In 5s": {"electrons_per_atom": 1.1, "centre_eV": -5.58, "lower_mark_eV": -8.7, "upper_mark_eV": -1.7}, "In 5p": {"electrons_per_atom": 2.0, "centre_eV": -3.29, "lower_mark_eV": -7.5, "upper_mark_eV": -0.8}}, "states_at_the_fermi_level_per_eV_per_atom": 0.48, "mean_states_per_eV_per_atom_in_ranges_from_the_fermi_level": {"−1.5 to 0 eV": 0.45, "−0.3 to 0 eV": 0.51, "0 to 0.3 eV": 0.33, "0 to 1.5 eV": 0.41}, "shares_at_the_fermi_level_percent": {"In 5p": 44, "Tm 5d": 29, "In 5s": 22, "the rest": 5}, "states_at_the_fermi_level_per_eV_per_atom_of_its_element": {"Tm 5d": 0.56, "In 5s": 0.14, "In 5p": 0.28}}, "structure": {"cell": {"a": 4.574}, "sites": [["Tm", "1a", 0, 0, 0], ["In", "3c", 0, 0.5, 0.5]], "relaxed_in": "r²SCAN", "starting_structure": "a measured one from the Crystallography Open Database"}, "ground_state": {"method": "r²SCAN", "program": "our DFT code", "energy_above_hull_meV_per_atom": 0, "magnetic_order_without_4f_moments": "none"}, "notes_on_the_results": {"notes": ["Within 1.5 eV of the Fermi level the density of states, per eV and atom and averaged over about 0.1 eV, is highest (0.61) at −1.25 eV. Within 1.5 eV of the Fermi level it is lowest (0.21) at +0.35 eV."]}, "run_times": {"this_property": ["Our DFT code, r²SCAN single point with density of states (4 atoms, 8×8×8 k-mesh, 14×14×14 k-mesh for the density of states): 11 s on 4 vCPUs (AMD EPYC)."]}}